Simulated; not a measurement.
{"formula": "TaFe9Al2", "space_group": "P4/mmm", "property": "magnetocrystalline anisotropy and orbital moments", "method": {"name": "r²SCAN with spin–orbit coupling, in the projected form, by second variation, summed by tetrahedra, without the spins' canting", "program": "dft", "known_error": "On 20 ferromagnetic metals in our tests, given their measured structures and orders, it had the measured easy direction for 16 and the anisotropy constant within a factor of two for 10, but another order can reverse its sign. r²SCAN has no unique form for spins that can tilt. On 60 random magnets with small cells, in the DFT code but with smearing, older PAW data and coarser k-meshes, the spin–orbit part in its multicollinear form, which we trust less, differed from the projected form's by a median of 21%, and had the other sign for 6."}, "notes": ["These values belong to the calculated collinear order, which may well not be the real one, and another order would have others.", "The anisotropy field is 2K/M, the magnetic hardness is √(K/μ₀M²), and the bound on the energy product is for a coercivity as large as that field.", "With so heavy an element, second variation can be a third off a self-consistent result.", "The anisotropy is for 0 K, and includes the dipolar energy. We haven't tested the orbital moments against measurements.", "An element's sites are numbered as they come in the structure.", "The remaining notes are on the crystal's structure and ground state.", "r²SCAN puts the magnetic metals Cr, Fe and Co too low in energy beside many of their compounds, so one that has been made can seem unstable, most of all where that element is among its competing phases.", "r²SCAN can give a metal moments that are too large, or that the real one lacks, and can choose the wrong order."], "structure": {"cell": {"a": 3.59, "c": 11.464}, "sites": [["Ta", "1a", 0, 0, 0], ["Fe", "1c", 0.5, 0.5, 0], ["Fe", "2e", 0, 0.5, 0.5], ["Fe", "2h", 0.5, 0.5, 0.3401], ["Fe", "4i", 0, 0.5, 0.1774], ["Al", "2g", 0, 0, 0.3384]], "relaxed_in": "r²SCAN", "starting_structure": "a guess, made by putting other elements into another crystal's structure, and relaxing or resizing it with learned potentials"}, "values": {"anisotropy_constant_MJ_per_m3": 0.36, "anisotropy_energy_meV_per_magnetic_atom": 0.037, "easy_axis": "c", "direction_is_clear_of_the_k_point_error": true, "anisotropy_field_T": 0.58, "magnetic_hardness_parameter": 0.44, "bound_on_the_energy_product_kJ_per_m3": 443, "spin_magnetisation_T": 1.54, "orbital_moments_μB": {"spins along c": {"Ta": -0.034, "Fe1": 0.076, "Fe2": 0.05, "Fe3": 0.056, "Fe4": 0.059}, "spins along a": {"Ta": -0.051, "Fe1": 0.074, "Fe2": 0.053, "Fe3": 0.057, "Fe4": 0.073}}}, "ground_state": {"method": "r²SCAN", "program": "dft", "energy_above_hull_meV_per_atom": 88, "magnetic_order": "ferrimagnetic"}, "notes_on_the_results": {"notes": ["Spin–orbit coupling is added to the collinear state by second variation. In r²SCAN the spin moments within atomic spheres are Ta −0.62, Fe1 2.07, Fe2 2.51, Fe3 2.46, Fe4 2.47, Al −0.17 μB. The magnetic atoms are taken to be those of Fe1, Fe2, Fe3 and Fe4.", "The easy axis is c. Spins at right angles to it, along a, cost 0.0365 meV per magnetic atom more, so K = 0.356 MJ/m³, to within about 0.030 from the k-points and how they are summed.", "In meV per magnetic atom, the energy along a less that along c is made of +0.049 from spin–orbit coupling in second variation with smearing, −0.005 from removing the smearing and −0.007 from the dipolar fields between the atoms (without a sample's shape). Half the change in each element's spin–orbit energy is Ta +0.090, Fe −0.032, Al −0.001. That splits what two elements cause together equally between them, and would add up to the first part if second order were exact.", "Orbital moments are means over a site's atoms, projected on orthogonalised (Löwdin) atomic orbitals, in second variation, and positive where parallel to the atom's spin.", "The dipolar part is summed over the spin density of the run without spin–orbit coupling. It leaves out each atom's field on itself, taking an atom to be all the points that lie nearest to it.", "In its projected form, r²SCAN sees the spin density only along the direction that is being tested, so a tilt of the spins away from that direction has no exchange field. Symmetry lets the spins cant when they lie along some of these directions. The projected form leaves out the energy of that canting, which can exceed the whole anisotropy, and reverse its sign.", "The finest k-mesh has 2,304 points. The directions' energies are summed on it by tetrahedra, which have no smearing but converge more slowly with the k-mesh. The density, the spin and orbital moments and the elements' shares have a Gaussian smearing of 0.1 eV. The PAW data and the cutoff, of 561 eV, are the defaults of the DFT code."]}, "run_times": {"this_property": ["r²SCAN single point (12 atoms, 288 k-points, spin-polarised): 22 s on 4 vCPUs (Intel Xeon).", "NumPy and SciPy, dipolar sum over the spin density: 6 s on 4 vCPUs (Intel Xeon).", "r²SCAN single point with force-theorem magnetic anisotropy, continued from the converged state (12 atoms, 288 k-points, 2,304-point k-mesh for the non-self-consistent bands, spin-polarised): 5.1 min on 4 vCPUs (Intel Xeon).", "Together these used 22 vCPU-minutes."]}}